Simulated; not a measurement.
{"formula": "CaEuH2Br2", "space_group": "P4mm", "property": "effective masses", "method": {"name": "r²SCAN without spin–orbit coupling or phonons, as the bare bands' conductivity masses, averaged over each edge's carriers at 300 K", "program": "The DFT code and BoltzTraP2 26.3.1", "known_error": "We have no test on magnets or on bands as narrow as its holes', whose masses depend strongly on the functional, and whose real carriers often hop as small polarons."}, "notes": ["A carrier's mass is the harmonic mean over directions.", "The distance to the next band is the least at one k-point, among the states within 0.1 eV of the edge.", "A density-of-states mass is that of one band with both spins which would hold as many carriers.", "Spin–orbit coupling on its heavy atoms can change the masses markedly.", "The moments are held in their order, which a real crystal may have lost at 300 K. Another order, even of nearly the same energy, can halve or double a heavy mass.", "Values are capped at 50 mₑ. A heavier mass is only rough, and the interpolation's noise can make it far too light.", "r²SCAN puts europium's filled 4f states too high, so the holes here may be theirs where a real crystal's aren't.", "Coordinates of k are in the reciprocal axes of the conventional cell.", "The remaining notes are on the crystal's structure and ground state.", "r²SCAN can make the volume of a compound of divalent Eu 5% too small.", "r²SCAN puts europium's filled 4f states too high, so the real gap may be much wider than r²SCAN's.", "r²SCAN can choose the wrong magnetic order, or give one to a crystal that really has none."], "caution": "Some of these results are doubtful; see the notes after them.", "values": {"electron_mass_mₑ": 0.73, "electron_masses_by_direction_mₑ": {"in the ab plane": 0.55, "along c": 2.3}, "electron_density_of_states_mass_mₑ": 0.53, "effective_density_of_conduction_states_at_300_K_per_cm3": 9.7e+18, "conduction_bottom_at": "Z", "distance_to_the_next_conduction_band_of_its_spin_eV": 0.72, "distance_to_the_conduction_bottom_of_the_other_spin_eV": 0.24, "hole_mass_mₑ": "over 50", "hole_masses_by_direction_mₑ": {"in the ab plane": "over 50", "along c": "over 50"}, "hole_density_of_states_mass_mₑ": 39, "effective_density_of_valence_states_at_300_K_per_cm3": 6.2e+21, "valence_top_at": "near k = (0.27, 0, 0.5)", "distance_to_the_next_valence_band_of_its_spin_eV": 0.0, "distance_to_the_valence_top_of_the_other_spin_eV": "over 3"}, "structure": {"cell": {"a": 3.98, "c": 7.706}, "sites": [["Ca", "1a", 0, 0, 0], ["Eu", "1b", 0.5, 0.5, 0.3433], ["H", "2c", 0.5, 0, 0.1653], ["Br", "1a", 0, 0, 0.5108], ["Br", "1b", 0.5, 0.5, 0.8386]], "relaxed_in": "r²SCAN", "starting_structure": "a calculated one from the Open Quantum Materials Database"}, "ground_state": {"method": "r²SCAN", "program": "dft", "energy_above_hull_meV_per_atom": 11, "magnetic_order": "ferromagnetic", "kind_of_order_is_decided_in_this_method": false}, "notes_on_the_results": {"notes": ["Holes, whose edge lies at a point near k = (0.27, 0, 0.5): 59 mₑ in the ab plane and 180 along c, with a harmonic mean of 75. Their density-of-states mass, that of one band with both spins which would hold as many carriers as all their valleys do, is 39.2 mₑ. At the edge's own wavevector, the next band of its spin lies 0.05 eV lower. Among the states within 0.1 eV of the edge, that vertical distance falls to zero. The other spin's edge lies about 3.11 eV lower.", "HSE06 puts the valence top at X, so the holes' masses may differ from these.", "The gap of these bands, 0.95 eV, is well under HSE06's, 2.77, so their edges may be other states than the real ones, or have other shapes.", "The remaining notes are on the crystal's structure and ground state.", "The magnetic order is undecided, since the lowest states are too close to rank with confidence."]}, "run_times": {"this_property": ["r²SCAN single point with band energies, 2 runs (6 atoms, 512 k-points, spin-polarised): 26 s (bands at 1 k-point) and 36 s (bands at 56 k-points) on 4 vCPUs (Intel Xeon).", "r²SCAN single point with band energies, 4 runs (6 atoms, 512 k-points, spin-polarised): from 9 s (bands at 106 k-points) to 10 s (bands at 320 k-points) on 16 vCPUs (AMD EPYC), summing to 38 s.", "BoltzTraP2, band interpolation and Boltzmann transport (6 atoms, 10 bands, 268 irreducible k-points): 10 s on 4 vCPUs (AMD EPYC).", "Together these used 15 vCPU-minutes."]}}